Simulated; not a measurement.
{"formula": "Bi3GaS6", "space_group": "Cmc2_1", "property": "refractive index and optical absorption", "method": {"name": "r²SCAN+rVV10 by independent particles, moved to HSE06's gap, without excitons, local fields, phonons or spin–orbit coupling", "program": "dft", "known_error": "In our tests on 54 crystals with direct gaps over 1.2 eV, it missed the refractive index measured below the gap by 3% on average, while Abbe numbers were about a quarter too high, and absorption near the edge was often only half the measured."}, "notes": ["If p, d or f levels of Bi form a band edge, spin–orbit coupling mixes them, which can brighten a weak or forbidden transition, though not one that parity forbids.", "The onsets share the error of HSE06's gap. In our tests on 56 compounds of Tl, Pb or Bi, HSE06 without spin–orbit coupling missed the measured gap by 0.5 eV on average, and was usually too wide.", "Coordinates of k are in the reciprocal axes of the conventional cell.", "The remaining notes are on the crystal's structure and ground state.", "Without spin–orbit coupling, the gap in r²SCAN+rVV10 of a compound of Pb, Bi or Po can be far wider than the real one, as it is in PbTe and Bi₂Te₃.", "With spin–orbit coupling a gap in r²SCAN+rVV10 is usually too narrow, so it needn't be nearer the real one than the gap without."], "caution": "Some of these results are doubtful; see the notes after them.", "structure": {"cell": {"a": 10.984, "b": 13.597, "c": 6.538}, "sites": [["Bi", "4a", 0, 0.1019, 0], ["Bi", "8b", 0.1861, 0.3959, 0.0706], ["Ga", "4a", 0, 0.3022, 0.6146], ["S", "4a", 0, 0.2798, 0.2744], ["S", "4a", 0, 0.4553, 0.7572], ["S", "8b", 0.1608, 0.028, 0.2877], ["S", "8b", 0.1639, 0.2353, 0.7826]], "relaxed_in": "r²SCAN+rVV10", "starting_structure": "a calculated one from the Alexandria database"}, "values": {"refractive_index_at_long_wavelengths": 3.25, "electronic_permittivity": 10.5, "refractive_index_at_589_nm": 3.85, "refractive_index_at_589_nm_by_polarisation": {"along a": 3.88, "along b": 3.8, "along c": 3.86}, "birefringence_at_long_wavelengths": 0.071, "birefringence_at_589_nm": 0.086, "abbe_number": null, "onset_of_direct_absorption_at_1_per_μm_eV": 2.37, "onset_above_band_gap_eV": 0.23, "onset_of_direct_absorption_at_10_per_μm_eV": 2.53, "direct_absorption_at_589_nm_per_μm": 0, "efficiency_of_an_ideal_solar_cell_0.5_μm_thick_by_direct_absorption_percent": 13.5}, "ground_state": {"method": "r²SCAN+rVV10", "program": "dft", "energy_above_hull_meV_per_atom": 34, "magnetic_order": "none"}, "notes_on_the_results": {"notes": ["Every transition is moved up by 0.40 eV, which makes the least direct gap 2.30 eV, as in HSE06. The band gap in HSE06 is 2.14 eV, and without phonons nothing is absorbed between the two.", "The transition across r²SCAN+rVV10's least direct gap, at the zone-boundary point k = (0, 1, 0), is forbidden or nearly so: its Kane energy 2|p|²/m is under 0.01 eV. The first transition at that point whose mean Kane energy is 1 eV or more lies 0.26 eV higher.", "The polarisations' onsets lie close together: their spread, from where one reaches 1 per μm to where all do, is 0.05 eV.", "Up to 9 eV, the mean ε₂, smoothed by 0.1 eV, has a peak of 19 at 3.6 eV.", "The mean index rises by 0.9697 from 656 to 486 nm, for an Abbe number of 2.9, which doesn't count, since the crystal absorbs at or near those wavelengths.", "Sunlight (AM1.5G) offers 11.7 mA/cm² above the band gap of 2.14 eV, of which a film 500 nm thick on a mirror, with no reflection at its front, absorbs 8.0 by direct transitions. With only the radiative loss of a perfect absorber with that gap, a film's efficiency would be 13.5%.", "Spin–orbit coupling, which is left out, narrows the least direct gap by 0.67 eV, and may move the onsets by as much. The absorption at 589 nm could then be much stronger. A solar cell's efficiency could be far from this one."]}, "run_times": {"this_property": ["HSE06 single point with band energies (20 atoms, 36 k-points, bands at 8 k-points): 60 s on 32 vCPUs (AMD EPYC).", "r²SCAN+rVV10 single point with independent-particle optics, 2 runs (20 atoms, 48 k-points): 66 s (1 k-point for the optics, 35 empty bands) and 18 min (90 empty bands, k·p interpolation between the k-points) on 4 vCPUs (AMD EPYC).", "Together these used 1.8 vCPU-hours."]}}